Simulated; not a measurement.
{"formula": "Ag3(SO4)F", "space_group": "P-43m", "property": "piezoelectric response", "method": {"name": "r²SCAN, from the Berry phases and stresses of strained cells, the Born charges and the vibrations at Γ, at 0 K", "program": "dft", "known_error": "In our tests of r²SCAN on three crystals like wurtzite, d₃₃ was 2 to 20% from the measured one, and a soft crystal's coefficients, or those whose electrons' and atoms' parts largely cancel, can be much further off."}, "notes": ["The coefficients are the independent ones of one domain, in Voigt's notation, with x along a and y in the plane of a and b. e is for a held strain, and d for a free crystal. Both change sign in the inverted crystal.", "The remaining notes are on the crystal's structure and ground state.", "r²SCAN puts Cu's and Ag's filled d levels too high, so such a compound's gap is typically 0.8 to 1.5 eV too narrow, and can close."], "caution": "Some of these results are doubtful; see the notes after them.", "values": {"largest_longitudinal_e_C_per_m2": 0.58, "largest_longitudinal_d_pC_per_N": 32.6, "largest_shear_d_pC_per_N": 56.5, "size_of_hydrostatic_d_pC_per_N": 0.0, "largest_longitudinal_g_mV_m_per_N": 309, "largest_thickness_coupling_k2_percent": 4.9, "largest_shear_thickness_coupling_k2_percent": 27.1, "largest_clamped_film_e31f_C_per_m2": 0.76, "largest_harvesting_figure_GPa": 7.1, "e_C_per_m2": {"e14": 0.51}, "d_pC_per_N": {"d14": 56.5}, "elastic_constants_GPa": {"C11": 81.1, "C12": 70.5, "C44": 9.0}}, "structure": {"cell": {"a": 4.995}, "sites": [["Ag", "3c", 0, 0.5, 0.5], ["S", "1a", 0, 0, 0], ["O", "4e", 0.1717, 0.1717, 0.1717], ["F", "1b", 0.5, 0.5, 0.5]], "relaxed_in": "r²SCAN", "starting_structure": "a calculated one, made by putting other elements into a structure from the Materials Project or the Crystallography Open Database and relaxing it with the learned potential PET-OMat"}, "ground_state": {"method": "r²SCAN", "program": "dft", "energy_above_hull_meV_per_atom": 7, "magnetic_order": "none"}, "notes_on_the_results": {"notes": ["The longitudinal e is largest in size along [111], at +0.58 C/m². Of that, −0.49 comes from the electrons with the atoms held, and +1.07 from the atoms' shifts.", "A plate's most nearly longitudinal thickness vibration has a coupling k² of up to 4.9%, with the plate's normal along [111]. Along it, the static permittivity with the cell held is 8.7, and the stiffness against stretching is 86 GPa. A shear thickness vibration's k² is up to 27.1%, with the normal along [110]. Its motion is along (x, y, z) = (0.00, 0.00, 1.00), with an e of 0.51 C/m² in size and a stiffness at zero field of 9.0 GPa. The static permittivity along that normal is 8.7.", "In a film that its substrate holds in the plane, the transverse coefficient e₃₁,f, which is the charge on its faces for a stretch in the plane, is up to 0.76 C/m² in size, with the film's normal along (x, y, z) = (0.56, 0.56, 0.60). With that normal, e₃₁,f is −0.76 C/m² for a stretch along (x, y, z) = (0.71, −0.71, 0.00), against −0.75 for one across that. Of the −0.76, +0.63 comes from the electrons with the atoms held, and −1.39 from the atoms' shifts. The harvesting figure e₃₁,f²/ε is up to 7.1 GPa, with the normal along (x, y, z) = (0.57, 0.57, 0.59), where the film's relative permittivity is 9.2.", "In size, the largest longitudinal d is 32.6 pC/N, along [111]. The largest voltage coefficient g of a plate with electrodes on its faces, which is d over the free crystal's permittivity, both along its normal, is 309 mV m/N, along [111]. The largest shear coefficient of any cut is 56.5 pC/N in size, with the field along [001], and the shear in the plane normal to the field. The crystal isn't polar, so an equal pressure on all sides gives no polarisation.", "Without the outer atoms of its molecular groups or complex anions, the crystal is within 0.2 Å of having an inversion centre. So the effect rests on the orientation that those have here."]}, "run_times": {"this_property": ["r²SCAN DFPT Γ-point phonons, permittivity and Born charges with their ground state (9 atoms, 128 k-points, further k-points of its own for the field's response): 90 s on 4 vCPUs (Intel Xeon Platinum 8124M).", "r²SCAN single point with Berry-phase polarisation, 3 runs (9 atoms, 5×5×5 k-mesh): 4 to 7 s each on 4 vCPUs (AMD EPYC 9R45), summing to 18 s.", "Together these used 7.2 vCPU-minutes."]}}